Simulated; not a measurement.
{"formula": "NaBrO3", "space_group": "P2_13", "property": "sound speeds, the Debye temperature, and rough estimates of the thermal conductivity", "method": {"name": "Christoffel's equation for sound, starting from the crystal as relaxed in optB86b-vdW", "program": "VASP 6.6.1", "run_in": "optB86b-vdW", "by_quantity": ["Debye temperature, longitudinal speed of sound, transverse speed of sound: optB86b-vdW, from the elastic constants"], "in_general": "The elastic constants, from strained cells in the ground state's own method, give the speeds and the Debye temperature. Cahill's model gives the conductivity of a glass, and Slack's formula a rough one for the crystal, with no scattering calculated and the anharmonicity guessed from Poisson's ratio. In our test on 51 measured crystals, with r²SCAN's elastic constants, Slack's was typically off by a factor of 2.6, either way. The ground state's own program gives the stresses. Our own scripts fit the elastic constants to them, and apply the published formulas."}, "structure": {"cell": {"a": 6.684}, "sites": [["Na", "4a", 0.0769, 0.0769, 0.0769], ["Br", "4a", 0.4037, 0.4037, 0.4037], ["O", "12b", 0.008, 0.2169, 0.4]], "relaxed_in": "optB86b-vdW", "starting_structure": "a measured one from the Crystallography Open Database"}, "values": {"longitudinal_sound_speed_of_a_polycrystal_in_km/s": 4.12, "shear_sound_speed_of_a_polycrystal_in_km/s": 2.38, "Debye_mean_of_the_sound_speeds_in_km/s": 2.64, "highest_sound_speed_in_any_direction_in_km/s": 4.3, "lowest_sound_speed_in_any_direction_in_km/s": 2.24, "acoustic_impedance_of_a_polycrystal_in_MRayl": 13.8, "Debye_temperature_from_the_elastic_constants_in_K": 319, "least_lattice_thermal_conductivity_at_300_K_by_Cahill's_model_in_W/(m_K)": 0.76, "lattice_thermal_conductivity_at_300_K_by_Slack's_formula_in_W/(m_K)": 1.5}, "notes_on_the_results": {"notes": ["Sound, from the elastic constants by VASP's optB86b-vdW: in a polycrystal 4.12 km/s lengthwise and 2.38 in shear, from a bulk modulus of 31.8 GPa, a shear modulus of 19.0 GPa and a density of 3.36 g/cm³. Its acoustic impedance is 13.8 MRayl.", "The three waves' speeds in km/s are 4.30, 2.24 and 2.24 along a. Over all directions they range from 2.24 to 4.30.", "Debye temperature: 319 K, from a mean speed of 2.64 km/s, which is over the single crystal's directions and weights the slowest waves most.", "Cahill's model gives 0.76 W/(m K) at 300 K for the conductivity that its lattice would have as a glass, which is roughly the least that it could have.", "Slack's formula gives 1.5 W/(m K) at 300 K, for 20 atoms in the primitive cell and a Grüneisen parameter of 1.50, which is only guessed from Poisson's ratio, 0.25. No scattering of phonons was calculated."]}, "run_times": {"this_calculation": ["The learned potential PET-OMat, finite-difference Hessian to precondition DFT's relaxation, 3 runs (20 atoms): 10 to 11 s each on 4 vCPUs (AMD EPYC), summing to 31 s.", "VASP, optB86b-vdW relaxation in a fixed cell for the elastic constants, 3 runs (20 atoms, 54 k-points): from 59 s (2 steps) to 3.9 min (4 steps) on 32 vCPUs, summing to 8.7 min.", "Together these used 4.7 vCPU-hours."]}}